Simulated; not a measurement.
{"formula": "BaCdS2", "space_group": "Pnma", "property": "band gap under pressure", "method": {"name": "r²SCAN+rVV10, from cells of slightly less and more volume with the shape and atoms relaxed, at 0 K", "program": "dft", "known_error": "In our tests of r²SCAN on nine mostly stiff crystals without moments, the gap's dE/d ln V was on average 1.0 eV from the measured one and its dE/dP 7 meV per GPa, though a soft crystal's error per GPa can be many times that."}, "notes": ["The remaining notes are on the crystal's structure and ground state.", "The gap in r²SCAN+rVV10 is typically 20 to 30% too narrow, by our tests."], "caution": "The crystal's structure or ground state is in some doubt; see the notes after the results.", "values": {"gap_slope_with_pressure_meV_per_GPa": null, "gap_slope_with_log_volume_eV": null, "least_direct_gap_slope_with_log_volume_eV": null, "hydrostatic_bulk_modulus_GPa": null}, "structure": {"cell": {"a": 7.245, "b": 4.188, "c": 13.873}, "sites": [["Ba", "4c", 0.1296, 0.25, 0.142], ["Cd", "4c", 0.3866, 0.25, 0.8915], ["S", "4c", 0.1113, 0.25, 0.7452], ["S", "4c", 0.233, 0.25, 0.4762]], "relaxed_in": "r²SCAN+rVV10", "starting_structure": "a calculated one from the Materials Project"}, "ground_state": {"method": "r²SCAN+rVV10", "program": "dft", "energy_above_hull_meV_per_atom": 12, "band_gap_eV": 2.11, "magnetic_order": "none"}, "notes_on_the_results": {"notes": ["Under pressure the structure rearranges, with atoms moving by up to 0.18 Å, so the numbers that follow may be far off, and don't count as results. With 2% less and more volume (steps of 0.02 in ln V), and the shape and atoms relaxed, the pressure changes by +1.03 and −0.65 GPa, which is a bulk modulus of 41.8 GPa. Each 1% of volume changes a by 0.40%, b by 0.15% and c by 0.45%. The r²SCAN+rVV10 gap changes by −11 meV when squeezed and by +59 meV when stretched. Those make no single slope. The squeezed side alone gives a dE/d ln V of 0.56 eV and the stretched side 2.95, and neither counts as a result. The least direct gap changes by −11 meV when squeezed and by +59 meV when stretched. Those make no single slope. The squeezed side alone gives a dE/d ln V of 0.56 eV and the stretched side 2.95, and neither counts as a result.", "The remaining notes are on the crystal's structure and ground state.", "The crystal's relaxation moved far from the starting structure.", "Learned potentials relaxed some other structures of this formula and put them higher, and DFT didn't calculate them, so one may still be lower."]}, "run_times": {"this_property": ["r²SCAN+rVV10 relaxation in a fixed cell, 8 runs (16 atoms, 135 k-points): from 14 s (3 steps) to 42 s (6 steps) on 16 vCPUs (AMD EPYC), summing to 3.8 min.", "r²SCAN+rVV10 single point with band energies, 3 runs (16 atoms, 24 k-points, bands at 39 k-points): 9 to 10 s each on 16 vCPUs (AMD EPYC), summing to 29 s.", "Together these used 68 vCPU-minutes."]}}